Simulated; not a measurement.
{"formula": "Zr(PO4)F", "space_group": "C2/c", "property": "Seebeck coefficient against doping and temperature", "of": {"carriers": "electrons"}, "method": {"name": "Boltzmann equation at a constant relaxation time, on HSE06's bands with spin–orbit coupling, as our own script fitted them to its levels and r²SCAN's", "program": "The DFT code and BoltzTraP2 26.3.1", "known_error": "In our only tests with gaps over 1 eV in r²SCAN, on three oxides and TiCoSb, whose gaps reach 2.2 eV, it fell short of all 14 measured coefficients, typically by a third."}, "notes": ["BoltzTraP2 interpolated the bands from 232 k-points that symmetry leaves distinct, and misses further points near the edges by about 2 meV.", "Each mass is that of one parabolic band with as many electrons and the same conductivity or Seebeck coefficient.", "While one sign of carrier conducts, the coefficient depends on how the relaxation time changes with energy, and not on its length. The second set of values has scattering in proportion to the density of states, which in doped crystals missed measurements by more, nearly always falling short, and sometimes had the wrong sign.", "Doping only moves the Fermi level in the static crystal's bands, which is crude at 10²¹ per cm³. Phonon drag and polarons are left out, and whether the crystal can be so doped or so heated isn't calculated.", "The remaining notes are on the crystal's structure and ground state.", "The gap in r²SCAN is typically 20 to 30% too narrow, by our tests."], "caution": "Some of these results are doubtful; see the notes after them.", "structure": {"cell": {"a": 7.717, "b": 7.373, "c": 7.715, "beta": 117.81}, "sites": [["Zr", "4c", 0.25, 0.25, 0], ["P", "4e", 0, 0.1303, 0.25], ["O", "8f", 0.0978, 0.2494, 0.1585], ["O", "8f", 0.1553, 0.0084, 0.408], ["F", "4e", 0, 0.6632, 0.25]], "relaxed_in": "r²SCAN", "starting_structure": "a guess, made by putting other elements into another crystal's structure, and relaxing or resizing it with learned potentials"}, "values": {"net_doping_per_cm3": [1e+18, 1e+19, 1e+20, 1e+21], "seebeck_coefficient_microvolt_per_K": {"300 K": [-653, -455, -262, -96], "600 K": [-736, -538, -340, -151], "900 K": [-777, -579, -381, -186]}, "seebeck_coefficient_with_scattering_by_density_of_states_microvolt_per_K": {"300 K": [-589, -392, -203, -65], "600 K": [-685, -487, -291, -111], "900 K": [-734, -535, -338, -146]}, "seebeck_coefficient_by_axis_microvolt_per_K": {"best conducting": {"300 K": [-661, -463, -271, -107], "600 K": [-751, -553, -356, -167], "900 K": [-790, -592, -394, -198]}, "second": {"300 K": [-653, -455, -261, -86], "600 K": [-720, -522, -324, -129], "900 K": [-755, -557, -359, -161]}, "third": {"300 K": [-591, -393, -195, -9], "600 K": [-679, -481, -285, -129], "900 K": [-792, -595, -400, -242]}}, "conductivity_over_relaxation_time_1e18_per_ohm_m_s": {"300 K": [0.014, 0.14, 1.4, 12], "600 K": [0.012, 0.12, 1.1, 10], "900 K": [0.009, 0.09, 0.89, 8.0]}, "conductivity_over_relaxation_time_by_axis_1e18_per_ohm_m_s": {"best conducting": {"300 K": [0.021, 0.21, 2.1, 20], "600 K": [0.019, 0.19, 1.9, 18], "900 K": [0.016, 0.16, 1.6, 15]}, "second": {"300 K": [0.019, 0.18, 1.8, 15], "600 K": [0.014, 0.14, 1.4, 12], "900 K": [0.01, 0.1, 0.99, 8.4]}, "third": {"300 K": [0.0029, 0.028, 0.26, 0.94], "600 K": [0.0013, 0.013, 0.13, 0.78], "900 K": [0.00093, 0.0093, 0.091, 0.76]}}, "fermi_level_above_the_conduction_band_bottom_eV": {"300 K": [-0.13, -0.07, -0.01, 0.09], "600 K": [-0.32, -0.21, -0.08, 0.06], "900 K": [-0.54, -0.36, -0.18, 0.01]}, "conductivity_mass_in_electron_masses": {"300 K": [2.0, 2.0, 2.0, 2.4], "600 K": [2.4, 2.4, 2.5, 2.8], "900 K": [3.1, 3.1, 3.2, 3.5]}, "seebeck_mass_in_electron_masses": {"300 K": [3.4, 3.4, 3.5, 3.4], "600 K": [3.3, 3.3, 3.3, 3.1], "900 K": [3.0, 3.0, 3.0, 2.8]}, "highest_power_factor_over_relaxation_time_1e10_W_per_m_K2_s": {"300 K": 13, "600 K": 24, "900 K": 28}, "doping_at_that_power_factor_per_cm3": {"300 K": 4e+20, "600 K": 7e+20, "900 K": 1e+21}, "seebeck_coefficient_at_that_power_factor_microvolt_per_K": {"300 K": -151, "600 K": -175, "900 K": -186}, "gap_of_these_bands_eV": 6.13}, "ground_state": {"method": "r²SCAN", "program": "dft", "energy_above_hull_meV_per_atom": 7, "magnetic_order": "none"}, "notes_on_the_results": {"notes": ["The bands are r²SCAN's, corrected by a fit to HSE06's own levels at 41 k-points. Near the edges the fit misses a point that is left out of it by about 3 meV, on average.", "The bands have a gap of 6.13 eV, against a gap of 4.92 eV in r²SCAN with spin–orbit coupling.", "Within 0.3 eV of their bottom, the conduction bands have minima at the zone-boundary point k = (0.5, 0.5, −0.5) (2 valleys) and at Γ (one valley, 0.28 eV higher). Here k is in the reciprocal axes of the conventional cell. Valleys with a barrier of under 15 meV between them count as one.", "The values without an axis are for grains of all orientations side by side. In so low a symmetry the axes are the conductivity's principal ones, which are found anew at each doping and temperature. It can conduct under 5% as well along the third as it does at best, so the coefficient there is of little use.", "The highest power factor is sought among the dopings of 10¹⁷ to 10²¹ per cm³ that give the coefficient the carriers' own sign, and leave the Fermi level within 0.5 eV of the gap. At 900 K it is still rising at one of those limits."]}, "run_times": {"this_property": ["r²SCAN+SOC single point with band energies, 4 runs (14 atoms, 45 k-points): from 9 s (bands at 10 k-points) to 29 s (bands at 101 k-points) on 16 vCPUs (AMD EPYC), summing to 87 s.", "Gaussian-process model of a hybrid's correction to the bands, 3 runs: 1 to 2 s each on 4 vCPUs (AMD EPYC), summing to 5 s.", "HSE06+SOC single point with band energies, 2 runs (14 atoms, 3×3×3 k-mesh, light settings): 61 s (bands at 13 k-points) and 71 s (bands at 18 k-points) on 16 vCPUs (AMD EPYC).", "BoltzTraP2, band interpolation and Boltzmann transport (14 atoms, 12 bands, 232 irreducible k-points): 6 s on 4 vCPUs (AMD EPYC).", "BoltzTraP2, band interpolation and search for valleys (14 atoms, 12 bands, 232 irreducible k-points): 2 s on 4 vCPUs (AMD EPYC).", "Together these used 59 vCPU-minutes."]}}